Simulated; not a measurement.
{"formula": "Ba10Bi7Sb3O30", "space_group": "P-1", "property": "point defect", "of": {"defect": "interstitial H"}, "method": {"name": "HSE06 supercell at one k-point, with the atoms held where r²SCAN left them after a search in PBEsol, and corrected for its size", "program": "VASP 6.6.1, with our DFT code for the band gap and the permittivities, and pydefect 0.10.1 for the correction"}, "notes": ["Charges from +1 to −1 were calculated, in a supercell of 100 atoms whose images lie 10.5 Å apart. There, at one mean-value k-point, away from Γ, VASP relaxed 13 defect structures with PBEsol, and then, with r²SCAN, the best at each charge that the defect held. A relaxation stops, often at its first step in the second functional, once it is predicted to gain under 4 meV more in the first or 8 meV in the second, and that gain is counted. One that runs out of steps may have up to 50 meV left. The size correction (after Kumagai and Oba) uses a static permittivity of 29 to 35 by axis.", "Only its likeliest places were calculated, so a lower one may have been missed. Only the nearest neighbours are listed, so longer bonds may be left out."], "caution": "Some of these results are doubtful; see the notes after them.", "structure": {"cell": {"a": 6.1, "b": 10.535, "c": 13.719, "alpha": 74.85, "beta": 76.59, "gamma": 73.22}, "sites": [["Ba", "2i", 0.0001, 0.25, 0.7437], ["Ba", "2i", 0.204, 0.1497, 0.4513], ["Ba", "2i", 0.2004, 0.6545, 0.945], ["Ba", "2i", 0.3946, 0.0508, 0.1533], ["Ba", "2i", 0.4054, 0.553, 0.6477], ["Bi", "1a", 0, 0, 0], ["Bi", "2i", 0.1951, 0.3995, 0.2023], ["Bi", "2i", 0.3973, 0.8006, 0.4022], ["Bi", "2i", 0.399, 0.3007, 0.8996], ["Sb", "1g", 0, 0.5, 0.5], ["Sb", "2i", 0.1989, 0.9017, 0.6993], ["O", "2i", -0.0101, 0.7774, 0.7216], ["O", "2i", 0.0548, 0.9415, 0.352], ["O", "2i", 0.0799, 0.9306, 0.8433], ["O", "2i", 0.118, 0.4745, 0.3561], ["O", "2i", 0.1486, 0.4739, 0.8412], ["O", "2i", 0.1622, 0.1796, 0.9225], ["O", "2i", 0.1994, 0.6306, 0.4775], ["O", "2i", 0.2741, 0.3312, 0.0514], ["O", "2i", 0.2601, 0.3455, 0.548], ["O", "2i", 0.3183, 0.8732, 0.5558], ["O", "2i", 0.3493, 0.8711, 0.043], ["O", "2i", 0.3711, 0.5729, 0.1238], ["O", "2i", 0.4032, 0.03, 0.6754], ["O", "2i", 0.4523, 0.7458, 0.7496], ["O", "2i", 0.4759, 0.7319, 0.2515]], "relaxed_in": "r²SCAN", "starting_structure": "a guess, made by putting other elements into another crystal's structure, and relaxing or resizing it with learned potentials"}, "values": {"host_band_gap_eV": 1.45, "stable_charges": null, "transition_levels": [{"charges": "+1/-1", "above_valence_band_eV": null, "below_conduction_band_eV": null}]}, "ground_state": {"method": "r²SCAN", "program": "our DFT code", "energy_above_hull_meV_per_atom": 2, "magnetic_order": "none"}, "notes_on_the_results": {"notes": ["VASP then ran HSE06 on two of the defect's structures and on the perfect cell, with the atoms held. Those are the states that were stable in r²SCAN or might become so, and the hybrid hasn't tested any other charge. The valence-band top is the perfect cell's highest level, moved by r²SCAN's step from its k-point to the true top, and the gap of 1.5 eV is HSE06's by our DFT code. These values leave out spin–orbit coupling, which narrows the ground state's gap by 0.10 eV.", "As the Fermi level rises through the gap, the defect's charge seems to go from +1 to −1. (+1/−1) isn't settled: at a charge of 0, not every starting structure settled in the search for a distortion that traps its electron. Whatever that state's energy, the charges +1 and −1 cross 0.86 eV above the valence-band top and 0.59 eV below the conduction-band bottom, so the donor level is at least that deep. The charge of −1 may not be stable at all, since the state at a charge of 0 may lie lower.", "Counting from the valence-band top, the study from r²SCAN's energies, in the same gap, has (+1/−1) unsettled at 0.98 eV.", "At a charge of +1, it has 1 O at 1.01 Å. At a charge of −1, it has 1 O at 1.00 Å, and one O atom has moved 0.9 Å towards it.", "Not every starting structure settled in the search for a distortion that traps an electron at a charge of +1, so a lower state at a charge of 0 may have been missed.", "The remaining notes are on the crystal's structure and ground state.", "At its size, the gap in r²SCAN is typically 20 to 40% too narrow, by our tests, and can be under half the real one."], "on_the_method": {"known_error": "This sort of defect wasn't checked systematically, but donors' levels deeper than 0.1 eV were 0.3 eV from measured ones on average, and anion vacancies' 0.5 eV."}}, "run_times": {"this_property": ["Our DFT code, r²SCAN single point (50 atoms, 16 k-points): 26 s on 16 vCPUs (Intel Xeon).", "Our DFT code, HSE06 single point with band energies (50 atoms, 8 k-points, bands at 6 k-points): 12 min on 32 vCPUs (Intel Xeon).", "Our DFT code, r²SCAN single point with band energies (50 atoms, 30 k-points, bands at 4 k-points): 21 s on 16 vCPUs (AMD EPYC).", "Our DFT code, r²SCAN DFPT Γ-point phonons, permittivity and Born charges with their ground state (50 atoms, 30 k-points, further k-points of its own for the field's response): 12 min on 16 vCPUs (AMD EPYC).", "pydefect, finite-size charge corrections, 21 runs: 2 to 4 s each on 4 vCPUs, summing to 52 s.", "Its runs, timed or not, include those on the perfect crystal, and the semilocal search for the defect's structures."]}}